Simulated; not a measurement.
{"formula": "Ba2NBr", "space_group": "R-3m", "property": "band gap", "method": {"name": "HSE06, without phonons or spin–orbit coupling, but for the values that name the coupling", "program": "dft", "known_error": "In our tests on 150 semiconductors to which it gave 1 to 4 eV, HSE06 missed the measured gap by 0.3 eV on average, and was up to about 1 eV too narrow in ionic ones."}, "notes": ["Coordinates of k are in the reciprocal axes of the conventional cell.", "The remaining notes are on the crystal's structure and ground state.", "A real form can lie above another if it is made at high pressure or temperature. DFT can also misrank two forms, as r²SCAN puts rutile above anatase, and hcp Co above bcc."], "values": {"band_gap_eV": 1.91, "gap_type": "direct", "valence_top_at": "zone-boundary point k = (0, 0.5, 1)", "conduction_bottom_at": "zone-boundary point k = (0, 0.5, 1)", "least_direct_gap_eV": 1.91, "band_gap_with_spin_orbit_eV": 1.9}, "structure": {"cell": {"a": 4.11, "c": 23.607}, "sites": [["Ba", "6c", 0, 0, 0.2714], ["N", "3a", 0, 0, 0], ["Br", "3b", 0, 0, 0.5]], "relaxed_in": "r²SCAN+rVV10", "starting_structure": "a calculated one from the Materials Project"}, "ground_state": {"method": "r²SCAN+rVV10", "program": "dft", "energy_above_hull_meV_per_atom": 7, "band_gap_eV": 1.22, "magnetic_order": "none"}, "notes_on_the_results": {"notes": ["The gap with spin–orbit coupling is HSE06's, less the 0.01 eV that the coupling takes from the gap in r²SCAN on this structure.", "The remaining notes are on the crystal's structure and ground state.", "The crystal lies 7 meV per atom above another structure of this formula, one from our own calculations in space group P-3m1."]}, "run_times": {"this_property": ["HSE06 single point with band energies (4 atoms, 196 k-points, bands at 2 k-points): 10 s on 16 vCPUs (AMD EPYC).", "r²SCAN single point, 2 runs (4 atoms): 4 s (100 k-points) and 7 s (392 k-points) on 4 vCPUs (AMD EPYC).", "r²SCAN single point with band energies, 2 runs (4 atoms, 100 k-points): 4 s (bands at 5 k-points) and 6 s (bands at 68 k-points) on 4 vCPUs (AMD EPYC).", "r²SCAN+SOC single point with band energies (4 atoms, 100 k-points, with a search for the band edges over many further k-points): 8 s on 16 vCPUs (AMD EPYC).", "Together these used 6.2 vCPU-minutes.", "Of these, the runs added for a study of the band edges with spin–orbit coupling (methods run: r²SCAN, r²SCAN+SOC) used 3.5 vCPU-minutes.", "A calculation may also rest on runs that weren't added for it."]}}